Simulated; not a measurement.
{"formula": "HgCdSe2", "space_group": "Pmn2_1", "property": "piezoelectric response", "method": {"name": "r²SCAN+rVV10, from the Berry phases and stresses of strained cells, the Born charges and the vibrations at Γ, at 0 K, with the response to a field in r²SCAN", "program": "dft", "known_error": "In our tests of r²SCAN on three crystals like wurtzite, d₃₃ was 2 to 20% from the measured one, and a soft crystal's coefficients, or those whose electrons' and atoms' parts largely cancel, can be much further off."}, "notes": ["The coefficients are the independent ones of one domain, in Voigt's notation, with x along a and y in the plane of a and b. e is for a held strain, and d for a free crystal. Both change sign in the inverted crystal.", "The values leave out spin–orbit coupling.", "The remaining notes are on the crystal's structure and ground state.", "The ground state's two gaps alone don't show whether spin–orbit coupling has inverted the bands."], "caution": "Some of these results are doubtful; see the notes after them.", "structure": {"cell": {"a": 4.334, "b": 7.478, "c": 7.086}, "sites": [["Hg", "2a", 0, 0.085, 0], ["Cd", "2a", 0, 0.4171, 0.4987], ["Se", "2a", 0, 0.0841, 0.6236], ["Se", "2a", 0, 0.4206, 0.1254]], "relaxed_in": "r²SCAN+rVV10", "starting_structure": "a calculated one from the Alexandria database"}, "values": {"largest_longitudinal_e_C_per_m2": null, "largest_longitudinal_d_pC_per_N": null, "largest_shear_d_pC_per_N": null, "size_of_hydrostatic_d_pC_per_N": null, "largest_longitudinal_g_mV_m_per_N": null, "largest_thickness_coupling_k2_percent": null, "largest_shear_thickness_coupling_k2_percent": null, "largest_clamped_film_e31f_C_per_m2": null, "largest_harvesting_figure_GPa": null, "e_C_per_m2": null, "d_pC_per_N": null}, "ground_state": {"method": "r²SCAN+rVV10", "program": "dft", "energy_above_hull_meV_per_atom": 18, "magnetic_order": "none"}, "notes_on_the_results": {"notes": ["The numbers that follow are only as calculated, and are too unsure to count as results. In r²SCAN+rVV10 the least direct gap is only 0.15 eV, under our limit of 0.3 eV, below which the response to a field may not be converged.", "Piezoelectric stress coefficients, with x along a and y in the plane of a and b: e₁₅ = 0.16, e₂₄ = 0.16, e₃₁ = 0.25, e₃₂ = 0.25 and e₃₃ = −0.34 C/m². Strain coefficients, for a free crystal, as calculated but too unsure to count: d₁₅ = 14.4, d₂₄ = 14.7, d₃₁ = 5.3, d₃₂ = 5.1 and d₃₃ = −9.1 pC/N.", "Elastic constants, with the atoms free and no field: C₁₁ = 72.2, C₁₂ = 47.7, C₁₃ = 40.7, C₂₂ = 70.5, C₂₃ = 39.7, C₃₃ = 83.5, C₄₄ = 10.8, C₅₅ = 11.2 and C₆₆ = 11.9 GPa.", "The longitudinal e is largest in size along c, at −0.34 C/m². Of that, +0.91 comes from the electrons with the atoms held, and −1.25 from the atoms' shifts, to which the vibration at 137 cm⁻¹ (74% Se and 17% Hg, by kinetic energy) gives −0.93.", "A plate's most nearly longitudinal thickness vibration has a coupling k² of up to 1.0%, with the plate's normal along c. Along it, the static permittivity with the cell held is 16.2, and the stiffness against stretching is 84 GPa. A shear thickness vibration's k² is up to 2.7%, with the normal along (x, y, z) = (0.00, 0.52, 0.85). Its motion is along (x, y, z) = (0.00, 0.90, −0.43), with an e of 0.25 C/m² in size and a stiffness at zero field of 16.4 GPa. The static permittivity along that normal is 15.9.", "In a film that its substrate holds in the plane, the transverse coefficient e₃₁,f, which is the charge on its faces for a stretch in the plane, is up to 0.42 C/m² in size, with the film's normal along c. With that normal, e₃₁,f is +0.42 C/m² for a stretch along (x, y, z) = (1.00, 0.00, 0.00), against +0.41 for one across that. Of the +0.42, −0.88 comes from the electrons with the atoms held, and +1.30 from the atoms' shifts, to which the vibration at 137 cm⁻¹ (74% Se and 17% Hg, by kinetic energy) gives +1.09. The harvesting figure e₃₁,f²/ε is up to 1.2 GPa, with the normal along c, where the film's relative permittivity is 16.4.", "In size, the largest longitudinal d is 9.1 pC/N, along c. The largest voltage coefficient g of a plate with electrodes on its faces, which is d over the free crystal's permittivity, both along its normal, is 61.0 mV m/N, along c. The largest shear coefficient of any cut is 14.7 pC/N in size, with the field along b, and the shear in a plane that contains the field. The hydrostatic coefficient, which is the polarisation that an equal pressure on all sides gives, is 1.3 pC/N in size. For a field along the polar axis, in whichever sense gives the larger result, the least of the three principal strain coefficients is −5.3 pC/N.", "The electrons' and the atoms' parts largely cancel, so e and the figures that follow from it are rough.", "A run warned that its k-mesh is coarse for the Berry phase, since the states at two neighbouring points overlap by only 0.76. So e and the figures that follow from it may be off, by an amount that we haven't tested.", "The remaining notes are on the crystal's structure and ground state.", "In r²SCAN+rVV10, a gap as narrow as this crystal's is often half the real one, or less."]}, "run_times": {"this_property": ["r²SCAN+rVV10 finite-difference Γ-point phonons with their ground state (8 atoms, 168 k-points): 1.9 min on 16 vCPUs (AMD EPYC).", "r²SCAN DFPT permittivity and Born charges with their ground state (8 atoms, 168 k-points, 1,539-point k-mesh for the density and further k-points of its own for the field's response): 79 s on 16 vCPUs (AMD EPYC).", "r²SCAN+rVV10 single point with Berry-phase polarisation, 7 runs (8 atoms, 462 k-points): 20 to 29 s each on 16 vCPUs (AMD EPYC), summing to 2.6 min.", "Together these used 94 vCPU-minutes."]}}